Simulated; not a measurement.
{"formula": "Y2VIr4Si3", "space_group": "P-4m2", "property": "electric field gradients and quadrupole couplings", "method": {"name": "r²SCAN", "program": "dft", "known_error": "These runs use the DFT code's usual PAW data, as the ground state did."}, "notes": ["The gradients are for atoms at rest. Vzz is the tensor's principal value of largest size. A coupling is the size of eQVzz/h, for the isotope's tabulated quadrupole moment Q (Stone, IAEA, INDC(NDS)-0833, 2021). A site's number counts its element's sites in the structure's order.", "Spin–orbit coupling is left out, which can move the gradients at and beside Ir. In our tests it moved some heavy elements' by next to nothing, and Bi's in Bi₂Se₃ by over half.", "The gradients are those of the magnetic state, whose order, uneven filling of the orbitals or slight distortion can give a site a gradient or an asymmetry that the structure's symmetry forbids. Where it makes a site's atoms differ, the largest is given. An NQR line leaves out the hyperfine field of that order, which would split it.", "The remaining notes are on the crystal's structure and ground state.", "r²SCAN can give a metal moments that are too large, or that the real one lacks, and can choose the wrong order."], "caution": "Some of these results are doubtful; see the notes after them.", "structure": {"cell": {"a": 4.07, "c": 10.118}, "sites": [["Y", "2g", 0, 0.5, 0.2532], ["V", "1a", 0, 0, 0], ["Ir", "1c", 0.5, 0.5, 0.5], ["Ir", "1d", 0, 0, 0.5], ["Ir", "2g", 0, 0.5, 0.8637], ["Si", "1b", 0.5, 0.5, 0], ["Si", "2g", 0, 0.5, 0.628]], "relaxed_in": "r²SCAN", "starting_structure": "a calculated one from the Alexandria database"}, "values": {"sites": {"Y": {"Vzz_1e21_V_per_m2": 4.04, "asymmetry": 0.42}, "V": {"Vzz_1e21_V_per_m2": -0.02}, "Ir1": {"Vzz_1e21_V_per_m2": 16.4, "asymmetry": 0.0, "Vzz_axis": "along c", "isotope": "191Ir", "quadrupole_coupling_size_MHz": 323, "highest_NQR_line_MHz": 162}, "Ir2": {"Vzz_1e21_V_per_m2": 16.0, "asymmetry": 0.0, "Vzz_axis": "along c", "isotope": "191Ir", "quadrupole_coupling_size_MHz": 315, "highest_NQR_line_MHz": 158}, "Ir3": {"Vzz_1e21_V_per_m2": 27.6, "asymmetry": 0.14, "Vzz_axis": "at right angles to c", "isotope": "191Ir", "quadrupole_coupling_size_MHz": 544, "highest_NQR_line_MHz": 273}, "Si1": {"Vzz_1e21_V_per_m2": -0.18, "asymmetry": 0.0}, "Si2": {"Vzz_1e21_V_per_m2": -2.34, "asymmetry": 0.12}}}, "ground_state": {"method": "r²SCAN", "program": "dft", "energy_above_hull_meV_per_atom": 0, "magnetic_order": "ferromagnetic", "kind_of_order_is_decided_in_this_method": false}, "notes_on_the_results": {"notes": ["By Löwdin's projections in the DFT code, Ir1's d orbitals hold 8.12 electrons, and dxy + dx²−y² − (dxz + dyz)/2 − dz² is −0.19, with z along the axis of Vzz; Ir2's d orbitals hold 8.12 electrons, and dxy + dx²−y² − (dxz + dyz)/2 − dz² is −0.17, with z along the axis of Vzz; Ir3's d orbitals hold 8.09 electrons, and dxy + dx²−y² − (dxz + dyz)/2 − dz² is 0.00, with z along the axis of Vzz. These counts move charge from anions to cations, so they compare only between sites with like neighbours, and to about 0.03 electron. A positive imbalance makes Vzz more positive, but uneven p orbitals, which aren't counted, often outweigh it.", "The gradient at Ir1, Ir2 and Ir3 is less sure than the known error says.", "At Y, V, Si1 and Si2, a coarser mesh of k-points may change the gradient by up to a quarter, or by 0.04 × 10²¹ V/m² where it is small.", "At V the asymmetry comes out as 0.00, and 51V's coupling and highest NQR line as 0.023 and 0.005 MHz. Only Vzz is given as a value, and it shows only that the gradient is near zero, since in a metal so small a one may be mostly the k-mesh's noise.", "The remaining notes are on the crystal's structure and ground state.", "The magnetic order is undecided, since the lowest states are too close to rank with confidence."]}, "run_times": {"this_property": ["r²SCAN single point with electric field gradients (10 atoms, 2,312 k-points, spin-polarised): 80 s on 16 vCPUs (Intel Xeon).", "r²SCAN single point with electric field gradients on a coarser k-mesh as a check (10 atoms, 1,152 k-points, spin-polarised): 5.4 min on 4 vCPUs (Intel Xeon).", "r²SCAN single point (10 atoms, 864 k-points, spin-polarised): 44 s on 16 vCPUs (AMD EPYC).", "Together these used 55 vCPU-minutes."]}}